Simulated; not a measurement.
{"material": "amorphous SiO₂/largely crystalline HfO₂ with an oxide layer of 75% Ca and 25% V", "family": "dipole layers between amorphous silica and largely crystalline hafnia", "design": {"dopant": "Ca", "codopant": "V", "share": 25}, "added_cations_1e14_per_cm2": {"Ca": 5.44, "V": 1.81}, "method": "Learned potentials made this structure. NEP89 quenched the two films, and PET-MAD relaxed them, and then, with every mass set to 25 u, melted the middle of the stack at 5000 K, held it at 3200 K for 4.5 ps, cooled it to 1400 K in 9 ps and then to 100 K, and relaxed it. r²SCAN at 500 eV (PAW, Γ point, dipole correction) then relaxed it for up to 12 steps, towards 0.12 eV/Å. Atoms tagged 0 stayed where the potentials put them, and those tagged 2 moved as one body. The undoped stacks' and crystalline oxides' values were calculated beforehand in the DFT code, with the same PAW files. A threshold shift is the vacuum step of a blank, which is the same stack with a layer of HfO₂, less this stack's.", "check_against_measurements": "This method missed its check: for six elements, differences between mean shifts were 0.32 V off, where 0.25 was allowed and predicting no change gives 0.44. That supports a large change's direction, and not its size. The other quantities are unchecked. No measured shift was compared for Ca. No measured shift was compared for V.", "limits": "There is no silicon channel, gate metal or fixed charge, and the layer was put at the interface by hand. The potentials have no explicit long-range electrostatics. PET-MAD's energies favour large dipoles more than r²SCAN's do, so it probably exaggerates differences between layers. The slab's free faces can set its gap. The melt's height is fixed by an assumed volume for each oxide, which the added thickness mostly repeats.", "note": "This is one small glass. Its step scatters from glass to glass by 0.6 to 1.2 V, depending on the layer, so only the mean of many is a prediction. A state's shares are as the DFT code divides it among the atoms, and another division would give other shares.", "zero_of_the_shifts": "The blank only adds HfO₂ to HfO₂, which should shift nothing, yet its vacuum step lies 0.26 ± 0.05 V from that of the stack with no layer, for an unknown cause. So the zero of these shifts is unsure by about that much, and those from the blank were mostly more negative than the measured ones.", "threshold_shift_of_all_cells_V": {"mean": -0.585, "standard_error": 0.078, "cells": 127, "mean_from_the_stack_with_no_layer": -0.326}, "r2SCAN": {"vacuum_step_hafnia_less_silica_eV": -1.091, "slab_gap_eV": 2.23, "highest_filled_state_shares": {"O": 0.93, "Si": 0.05, "Hf": 0.0, "Ca": 0.01, "V": 0.0}, "lowest_empty_state_shares": {"O": 0.26, "Si": 0.0, "Hf": 0.02, "Ca": 0.0, "V": 0.71}, "threshold_shift_V": -0.527, "largest_force_left_eV_per_angstrom": 0.113, "dopants": {"Ca": {"effective_coordination_number": 5.19, "oxygen_bond_angstrom": 2.366, "share_of_its_oxygens_on_Si": 0.32, "share_of_its_oxygens_on_Hf": 0.61}, "V": {"effective_coordination_number": 3.93, "oxygen_bond_angstrom": 1.732, "share_of_its_oxygens_on_Si": 0.11, "share_of_its_oxygens_on_Hf": 0.56}}, "Si_O_Si_bridges": 43, "oxygens_on_one_Si": 10, "O_O_bonds": 0}, "structure_from_the_learned_potentials": {"cell_angstrom": [10.5, 10.5, 29.0], "elements": "O O O O O O Si Si O Si Si O Si Si O O O Si O O O O O Si O Si O O O O O O Si O O Si Si Si O Si O O O O Si O O O Si O O Si Si Si O Si O O O Si O Si O O O Si O O O Si O O O Hf O Hf O O Hf O O O O O Hf Hf O O O O O O Hf O Hf O O O O Hf O O O O O O Hf Hf Hf Hf O O Hf O O O Hf Hf O O O Hf O O O Hf Hf Hf O Hf O O O Hf Hf O O Hf O O O O O Hf O Ca Ca O Ca V Ca O O O O O Ca Ca O V O O O", "tags": "0100101101011100000011111000011001011101100101010000111000100011111111112112211222121222121121121111222111121211222221222121222221211211121121111111111111111111111", "positions_angstrom": [[6.141, 8.973, 7.49], [7.771, 3.142, 10.896], [9.391, 1.949, 9.25], [10.166, 5.298, 6.444], [0.83, 7.712, 10.076], [6.963, 2.756, 8.603], [8.317, 3.179, 9.38], [1.689, 10.002, 12.445], [1.742, 6.793, 5.672], [4.148, 8.938, 10.778], [8.683, 5.002, 7.05], [8.997, 0.381, 11.36], [6.556, 2.699, 11.891], [2.758, 8.543, 14.828], [5.403, 3.307, 6.645], [3.148, 7.397, 7.849], [1.824, 9.548, 8.173], [3.17, 6.574, 6.444], [3.683, 3.306, 8.623], [4.172, 9.455, 9.24], [5.24, 9.34, 11.813], [6.888, 5.138, 20.037], [8.929, 7.713, 11.218], [3.901, 3.322, 10.274], [4.17, 7.291, 10.489], [0.199, 6.823, 6.194], [8.494, 9.266, 6.766], [4.538, 7.1, 5.716], [6.724, 8.22, 5.195], [2.526, 2.82, 10.92], [2.015, 3.45, 13.475], [7.877, 6.436, 6.829], [0.592, 8.653, 8.76], [0.479, 6.215, 12.251], [10.077, 9.801, 9.244], [9.037, 0.415, 9.739], [0.041, 7.652, 11.495], [7.635, 8.228, 14.153], [7.638, 0.006, 9.004], [7.749, 6.653, 11.638], [6.488, 8.404, 15.277], [3.407, 5.007, 6.696], [8.854, 4.558, 8.624], [9.647, 4.512, 14.023], [5.357, 8.448, 6.133], [4.15, 4.889, 10.78], [4.016, 9.436, 6.475], [6.729, 1.136, 12.348], [8.147, 7.855, 5.984], [7.968, 3.675, 6.365], [6.979, 1.038, 6.657], [7.304, 10.127, 7.478], [1.481, 2.68, 12.166], [5.083, 6.041, 10.024], [7.854, 9.697, 13.497], [4.506, 4.257, 7.612], [0.11, 7.644, 7.596], [5.345, 5.358, 8.525], [7.062, 7.186, 13.006], [3.329, 9.028, 7.924], [9.567, 7.525, 5.216], [6.842, 2.643, 6.993], [8.607, 5.304, 11.801], [8.826, 1.629, 13.84], [2.682, 9.498, 11.293], [8.215, 0.59, 12.76], [5.174, 2.634, 11.004], [2.425, 9.854, 13.9], [6.586, 6.304, 10.568], [9.99, 4.862, 12.48], [0.448, 8.937, 12.41], [1.228, 1.065, 12.333], [10.342, 3.509, 23.803], [1.529, 1.239, 19.594], [8.678, 5.213, 18.096], [10.34, 10.199, 22.278], [5.091, 9.081, 21.99], [8.151, 2.803, 18.747], [5.29, 6.473, 19.651], [5.09, 6.359, 21.791], [5.091, 3.829, 21.981], [6.839, 3.51, 23.801], [10.332, 2.358, 19.86], [8.59, 9.084, 21.985], [4.982, 1.229, 19.674], [6.841, 4.948, 22.271], [10.343, 6.315, 23.743], [10.338, 1.066, 23.755], [3.203, 2.458, 19.853], [1.59, 9.079, 21.986], [10.297, 7.63, 19.804], [1.893, 7.71, 18.137], [1.59, 7.607, 23.375], [3.341, 10.394, 20.081], [3.338, 3.854, 18.436], [8.592, 3.834, 21.989], [3.598, 3.187, 16.482], [6.452, 2.885, 16.081], [5.215, 5.391, 17.883], [3.407, 9.465, 17.999], [5.098, 1.108, 21.794], [8.591, 6.361, 21.788], [3.338, 8.755, 23.805], [4.962, 0.204, 17.97], [3.019, 5.879, 16.119], [9.0, 7.606, 14.709], [8.922, 6.316, 16.209], [1.591, 2.36, 23.38], [8.56, 6.61, 19.622], [5.09, 7.608, 23.378], [8.616, 0.01, 18.029], [4.534, 1.769, 14.317], [10.343, 4.946, 22.272], [3.341, 6.312, 23.747], [1.595, 6.356, 21.789], [10.339, 8.756, 23.802], [3.341, 10.193, 22.277], [8.665, 1.052, 19.645], [6.84, 6.316, 23.746], [6.841, 8.757, 23.804], [8.592, 1.114, 21.794], [10.124, 3.692, 18.418], [1.593, 3.827, 21.985], [10.396, 10.41, 20.158], [3.342, 3.506, 23.802], [3.342, 4.945, 22.272], [8.59, 7.611, 23.373], [5.092, 2.362, 23.376], [3.343, 1.064, 23.746], [6.84, 4.07, 17.86], [1.587, 1.107, 21.797], [6.928, 7.713, 19.705], [1.688, 0.026, 18.002], [6.841, 10.199, 22.279], [8.196, 3.293, 14.814], [7.332, 5.192, 15.873], [5.328, 2.983, 18.727], [8.591, 2.361, 23.38], [4.544, 7.994, 18.666], [10.345, 5.088, 20.114], [6.845, 1.067, 23.754], [9.538, 3.241, 16.415], [1.408, 7.98, 15.586], [1.38, 6.448, 19.748], [3.385, 5.383, 20.034], [3.109, 5.488, 12.924], [1.243, 3.329, 15.606], [0.33, 5.656, 16.113], [10.366, 9.187, 18.126], [4.836, 3.09, 15.239], [5.263, 10.138, 13.8], [3.724, 9.083, 16.014], [6.793, 3.517, 13.264], [3.536, 7.424, 13.98], [1.48, 2.778, 18.0], [6.778, 0.279, 20.115], [6.823, 9.221, 17.936], [5.21, 6.5, 15.588], [8.671, 7.655, 17.626], [1.684, 6.574, 16.696], [0.143, 3.558, 11.738], [4.625, 4.563, 14.418], [1.546, 5.195, 18.18]]}, "structure_after_r2SCAN": {"cell_angstrom": [10.5, 10.5, 29.0], "elements": "O O O O O O Si Si O Si Si O Si Si O O O Si O O O O O Si O Si O O O O O O Si O O Si Si Si O Si O O O O Si O O O Si O O Si Si Si O Si O O O Si O Si O O O Si O O O Si O O O Hf O Hf O O Hf O O O O O Hf Hf O O O O O O Hf O Hf O O O O Hf O O O O O O Hf Hf Hf Hf O O Hf O O O Hf Hf O O O Hf O O O Hf Hf Hf O Hf O O O Hf Hf O O Hf O O O O O Hf O Ca Ca O Ca V Ca O O O O O Ca Ca O V O O O", "tags": "0100101101011100000011111000011001011101100101010000111000100011111111112112211222121222121121121111222111121211222221222121222221211211121121111111111111111111111", "positions_angstrom": [[6.141, 8.973, 7.49], [7.751, 3.092, 10.889], [9.391, 1.949, 9.25], [10.166, 5.298, 6.444], [0.813, 7.694, 10.057], [6.963, 2.756, 8.603], [8.317, 3.176, 9.38], [1.654, 10.014, 12.378], [1.742, 6.793, 5.672], [4.116, 8.901, 10.767], [8.683, 5.002, 7.05], [9.043, 0.323, 11.311], [6.538, 2.575, 11.842], [2.795, 8.516, 14.641], [5.403, 3.307, 6.645], [3.148, 7.397, 7.849], [1.824, 9.548, 8.173], [3.17, 6.574, 6.444], [3.683, 3.306, 8.623], [4.172, 9.455, 9.24], [5.237, 9.273, 11.779], [7.115, 4.907, 19.689], [8.893, 7.74, 11.2], [3.904, 3.294, 10.26], [4.086, 7.256, 10.458], [0.199, 6.823, 6.194], [8.494, 9.266, 6.766], [4.538, 7.1, 5.716], [6.724, 8.22, 5.195], [2.496, 2.819, 10.839], [2.0, 3.435, 13.359], [7.877, 6.436, 6.829], [0.592, 8.653, 8.76], [0.435, 6.213, 12.193], [10.077, 9.801, 9.244], [9.044, 0.413, 9.711], [0.007, 7.66, 11.465], [7.749, 8.128, 14.092], [7.638, 0.006, 9.004], [7.727, 6.653, 11.572], [6.667, 8.292, 15.272], [3.407, 5.007, 6.696], [8.854, 4.558, 8.624], [9.517, 4.578, 13.891], [5.357, 8.448, 6.133], [4.191, 4.847, 10.778], [4.016, 9.436, 6.475], [6.755, 1.01, 12.253], [8.147, 7.855, 5.984], [7.968, 3.675, 6.365], [6.979, 1.038, 6.657], [7.304, 10.127, 7.478], [1.44, 2.674, 12.066], [5.05, 6.042, 10.012], [7.886, 9.59, 13.42], [4.506, 4.257, 7.612], [0.11, 7.644, 7.596], [5.345, 5.358, 8.525], [7.068, 7.082, 12.996], [3.329, 9.028, 7.924], [9.567, 7.525, 5.216], [6.842, 2.643, 6.993], [8.587, 5.295, 11.613], [8.907, 1.492, 13.73], [2.658, 9.505, 11.241], [8.234, 0.477, 12.68], [5.149, 2.545, 10.977], [2.354, 9.885, 13.841], [6.545, 6.382, 10.517], [9.94, 4.874, 12.365], [0.42, 8.943, 12.362], [1.184, 1.068, 12.23], [10.593, 3.251, 23.485], [1.763, 1.014, 19.3], [8.95, 4.98, 17.811], [10.591, 9.941, 21.959], [5.341, 8.823, 21.672], [8.383, 2.554, 18.455], [5.528, 6.285, 19.345], [5.34, 6.101, 21.473], [5.342, 3.571, 21.663], [7.089, 3.252, 23.482], [10.549, 2.102, 19.601], [8.841, 8.826, 21.667], [5.231, 0.976, 19.371], [7.091, 4.69, 21.953], [10.594, 6.057, 23.425], [10.589, 0.808, 23.436], [3.462, 2.192, 19.575], [1.84, 8.821, 21.668], [10.557, 7.405, 19.512], [2.204, 7.513, 17.925], [1.84, 7.349, 23.056], [3.595, 10.115, 19.764], [3.632, 3.64, 18.196], [8.842, 3.576, 21.67], [3.855, 3.09, 16.218], [6.603, 2.697, 15.878], [5.366, 5.138, 17.64], [3.651, 9.258, 17.72], [5.349, 0.85, 21.475], [8.841, 6.103, 21.47], [3.588, 8.497, 23.487], [5.208, -0.002, 17.656], [3.281, 5.856, 15.787], [9.14, 7.474, 14.514], [9.195, 6.034, 15.889], [1.841, 2.102, 23.061], [8.836, 6.408, 19.298], [5.34, 7.35, 23.059], [8.885, -0.217, 17.682], [4.592, 1.702, 14.036], [10.593, 4.688, 21.953], [3.592, 6.054, 23.428], [1.846, 6.098, 21.47], [10.589, 8.498, 23.484], [3.591, 9.935, 21.958], [8.906, 0.78, 19.322], [7.09, 6.058, 23.428], [7.091, 8.499, 23.485], [8.842, 0.856, 21.476], [10.328, 3.451, 18.184], [1.843, 3.569, 21.666], [10.643, 10.153, 19.831], [3.592, 3.248, 23.484], [3.592, 4.687, 21.954], [8.84, 7.353, 23.055], [5.343, 2.104, 23.058], [3.594, 0.806, 23.428], [7.056, 3.892, 17.676], [1.837, 0.849, 21.478], [7.186, 7.476, 19.4], [1.944, -0.154, 17.684], [7.091, 9.941, 21.96], [8.306, 3.128, 14.705], [7.484, 5.02, 15.722], [5.574, 2.752, 18.494], [8.842, 2.103, 23.062], [4.872, 7.763, 18.235], [10.61, 4.846, 19.8], [7.096, 0.809, 23.436], [9.773, 3.08, 16.147], [1.53, 7.922, 15.506], [1.632, 6.228, 19.449], [3.618, 5.155, 19.746], [3.052, 5.481, 12.842], [1.538, 3.024, 15.486], [0.642, 5.462, 15.715], [10.642, 8.958, 17.743], [5.045, 3.02, 14.9], [5.301, 10.011, 13.787], [3.906, 9.048, 15.699], [6.762, 3.337, 13.252], [3.513, 7.462, 13.678], [1.713, 2.595, 17.785], [7.03, 0.011, 19.799], [7.073, 8.982, 17.608], [5.444, 6.357, 15.346], [8.982, 7.387, 17.325], [1.92, 6.382, 16.445], [0.098, 3.557, 11.661], [4.701, 4.502, 14.14], [1.808, 5.024, 17.826]]}, "run_times": ["melt and quench of 2 cells with the learned potential PET-MAD, 64 runs (163 atoms): 2,409 to 5,309 s each on 4 vCPUs (AMD EPYC, Intel Xeon).", "r²SCAN relaxation, 127 runs (163 atoms): 123 to 1,104 s each on 16 vCPUs (AMD EPYC, Intel Xeon).", "HSE06 single point, 4 runs (163 atoms): 705 to 958 s each on 16 vCPUs (AMD EPYC, Intel Xeon)."]}